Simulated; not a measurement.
{"formula": "Hf2Ni3Cu4", "space_group": "C2/m", "property": "orbital make-up of the electronic states", "method": {"name": "r²SCAN, with Löwdin's projections of the states", "program": "our DFT code", "known_error": "In our tests on 61 crystals, our DFT code and VASP agreed within 0.05 eV on a centre and 1 point on a share nine times in ten, but another choice of orbitals often changes a share by 10 to 60% of itself, and typically moves a centre by 0.1 eV, or by 0.3 for an early metal's d and 0.7 for a metal's p."}, "notes": ["Our DFT code projects the states on free atoms' orbitals, made orthogonal by Löwdin's method, and our own script averages over energy, so counts and shares are approximate.", "A shell's centre is the mean energy of the middle 80% of its filled states, over all its element's atoms, and its marks are the means around their 10% and 90% points. Its count includes its share of the bonds, so a formally empty shell has one too.", "Energies are from the Fermi level, and states are counted down to −12 eV, or −17 for Hf 5d. A shell may have gaps between its marks, so its centre is a mean and needn't be a level. Weight in a distant band can pull a mark far out, and the centre too.", "Densities of states are of both spins, and are converged to about 5%, except beside narrow peaks and in dips. Those at the Fermi level are averaged over about 0.1 eV, so beside a steep edge they take in its tail.", "The rest of the states lies in shells that aren't named, such as most elements' outer s, or in no orbital, as between the atoms. Most metals' empty p shells aren't projected on, so their neighbours' counts and shares take in part of that weight.", "These states are calculated without spin–orbit coupling, which would split Hf 5d."], "values": {"filled_shells": {"Hf 5d": {"electrons_per_atom": 3.3, "centre_eV": -2.88, "lower_mark_eV": -5.5, "upper_mark_eV": -0.5}, "Ni 3d": {"electrons_per_atom": 8.8, "centre_eV": -2.21, "lower_mark_eV": -4.1, "upper_mark_eV": -0.8}, "Cu 3d": {"electrons_per_atom": 9.7, "centre_eV": -3.46, "lower_mark_eV": -4.6, "upper_mark_eV": -2.1}}, "states_at_the_fermi_level_per_eV_per_atom": 0.36, "mean_states_per_eV_per_atom_in_ranges_from_the_fermi_level": {"−1.5 to 0 eV": 0.93, "−0.3 to 0 eV": 0.5, "0 to 0.3 eV": 0.41, "0 to 1.5 eV": 0.53}, "shares_at_the_fermi_level_percent": {"Ni 3d": 32, "Hf 5d": 31, "Cu 3d": 10, "the rest": 27}, "states_at_the_fermi_level_per_eV_per_atom_of_its_element": {"Hf 5d": 0.51, "Ni 3d": 0.35, "Cu 3d": 0.084}}, "structure": {"cell": {"a": 4.737, "b": 8.165, "c": 6.287, "beta": 105.66}, "sites": [["Hf", "4i", 0.4076, 0, 0.7498], ["Ni", "2a", 0, 0, 0], ["Ni", "4e", 0.25, 0.25, 0], ["Cu", "8j", 0.1264, 0.1626, 0.3462]], "relaxed_in": "r²SCAN", "starting_structure": "a calculated one, made by putting other elements into a structure from the Materials Project or the Crystallography Open Database and relaxing it with the learned potential PET-OMat"}, "ground_state": {"method": "r²SCAN", "program": "our DFT code", "energy_above_hull_meV_per_atom": 0, "magnetic_order": "none"}, "notes_on_the_results": {"notes": ["Within 1.5 eV of the Fermi level the density of states, per eV and atom and averaged over about 0.1 eV, is highest (1.75) at −0.90 eV. It stays above half of that from −1.13 to −0.63 eV. Within 1.5 eV of the Fermi level it is lowest (0.33) at +0.05 eV."]}, "run_times": {"this_property": ["Our DFT code, r²SCAN single point with density of states (9 atoms, 486 k-points, 3,179-point k-mesh for the density of states): 58 s on 16 vCPUs (AMD EPYC)."]}}